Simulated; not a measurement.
{"material": "amorphous Y₀.₇La₀.₃O₁.₀₉N₀.₂₇ on Si", "family": "amorphous insulators on silicon, germanium and other cubic channels", "design": {"channel": "Si", "host": "Y", "guest": "La", "share": 0.3, "nitrogen": 0.2}, "what": "one periodic stack of amorphous Y₀.₇La₀.₃O₁.₀₉N₀.₂₇ and Si(001), with two interfaces", "formula": "La14Y32N16O61Si88", "method": "A stack is periodic, with two abrupt interfaces on Si(001), and has no native oxide, interlayer, hydrogen or fixed charge. The insulator has just enough extra anions to take the electrons of the faces' cut bonds. The insulator was melted and quenched between the faces by the learned potential PET-MAD, with every mass set to 25 u, under restraints that keep the channel whole, its back bonds free of anions, the anions apart and the film unpolarised. Then r²SCAN relaxed it for up to about eight steps at one k-point, with the channel's inner planes held, and lined up the two sides by the potentials at their atoms. The insulator's edges are medians over 6 cells of the glass alone, which PET-MAD quenched and r²SCAN relaxed. They are from PBE0 with 1/ε∞ of exact exchange, in one snapshot of PET-MAD's zero-point and 300 K vibrations. The channel's edges are HSE06's at r²SCAN's lattice, with the valence edge raised as spin–orbit coupling raises r²SCAN's. The code is our DFT code, but for the channel's lattice and spin–orbit shift and the glass's ε∞, which are VASP's.", "check_against_measurements": {"summary": "This method failed its check, against internal photoemission from one group on 12 channels and photoemission from seven groups on silicon. Between channels, a change in the insulator's conduction edge over the channel's valence edge was 0.68 eV off (root mean square), where 0.5 was allowed and predicting no change gives 0.70. A change of insulator was 0.69 eV off for electrons, against 0.64, and 0.87 for holes, against 0.92. Without silica, both were about twice as far off as predicting no change. Against internal photoemission, the conduction edges of insulators other than silica lay 0.5 eV too low on silicon, on average, and 0.5 eV too high on germanium. Barriers for holes were 0.7 eV too high on average, and Al₂O₃'s and HfO₂'s on silicon 0.9 to 2.3 eV too high. Nine of the alloy channels weren't compared, SiGe among them. The channel's gap, which the barrier for electrons subtracts, is unchecked, as are the density, the permittivity and the bonds.", "properties": {}}, "caveats": ["The potential feels no long-range field, and it sets where the ions near the interface end up, and so the interface's dipole. Melting eight pairs again in r²SCAN moved their mean barriers by up to 0.7 eV, and the standard errors leave that out.", "A stack has a gap if r²SCAN gives it over 0.3 eV at its one k-point. The others are averaged in, and the mean is unsound if they are the majority.", "By our own rule, a cell is partly crystallised if its cations' strongest Bragg peak is over half a perfect crystal's. Glassy ones have 0.15 to 0.4 of it, and some lie between.", "The hybrid's gaps of these glasses can miss those of real films by about 2 eV either way. Silica's is 9.9 eV against a measured 8.9 (Afanas'ev and Stesmans, 2000)."], "against_photoemission": "This very pair wasn't compared. In the check's Y₂O₃ on Si, the insulator's conduction edge over the channel's valence edge is 0.13 eV below the median of 2 series of measurements (whose values span 0.4 eV), and the barrier for holes is 0.14 eV below the median of 2 series of measurements (whose values span 0.8 eV). Nitrogen moves the valence edge, and this design may miss by another amount.", "this_stack": {"electron_barrier_ev": 1.833, "hole_barrier_ev": 0.787, "r2scan_gap_at_one_k_point_ev": 0.432}, "mean_of_all_stacks": {"electron_barrier_ev": 1.374, "hole_barrier_ev": 1.248, "percent_with_a_gap": 70.0}, "partly_crystallised": false, "strongest_bragg_peak_of_the_cations": 0.254, "mean_atom_of_the_channel_faces": {"bonds_to_insulator_anions": 1.875, "bonds_to_insulator_cations": 0.0, "bonds_along_the_face": 0.0, "share_with_under_four_bonds": 0.125}, "largest_force_left_ev_angstrom": 0.063, "quench_ps": 13.8, "structure_from_learned_potential": {"lattice_angstrom": [[10.88, 0.0, 0.0], [0.0, 10.88, 0.0], [0.0, 0.0, 33.183]], "sites_fractional": [["Si", 0.0281, 0.0303, 0.3958], ["Si", 0.2269, 0.2345, 0.4094], ["Si", 0.026, 0.5329, 0.4128], ["Si", 0.2306, 0.725, 0.4012], ["Si", 0.5064, 0.0384, 0.4167], ["Si", 0.712, 0.2355, 0.4144], ["Si", 0.5072, 0.5284, 0.416], ["Si", 0.7233, 0.7399, 0.414], ["Si", 0.1191, 0.3806, 0.3694], ["Si", 0.3755, 0.1326, 0.3694], ["Si", 0.1248, 0.8711, 0.3646], ["Si", 0.3826, 0.6246, 0.3662], ["Si", 0.619, 0.3829, 0.372], ["Si", 0.8593, 0.13, 0.3697], ["Si", 0.6182, 0.8873, 0.3737], ["Si", 0.8702, 0.6296, 0.3735], ["Si", 0.9968, 0.251, 0.3285], ["Si", 0.2549, 0.0037, 0.3276], ["Si", 0.9922, 0.7457, 0.3277], ["Si", 0.2504, 0.4984, 0.3278], ["Si", 0.5005, 0.2565, 0.3287], ["Si", 0.7463, 0.9966, 0.3287], ["Si", 0.5045, 0.7583, 0.3285], ["Si", 0.7514, 0.5001, 0.3302], ["Si", 0.125, 0.125, 0.2869], ["Si", 0.375, 0.375, 0.2869], ["Si", 0.125, 0.625, 0.2869], ["Si", 0.375, 0.875, 0.2869], ["Si", 0.625, 0.125, 0.2869], ["Si", 0.875, 0.375, 0.2869], ["Si", 0.625, 0.625, 0.2869], ["Si", 0.875, 0.875, 0.2869], ["Si", 0.0, 0.0, 0.2459], ["Si", 0.25, 0.25, 0.2459], ["Si", 0.0, 0.5, 0.2459], ["Si", 0.25, 0.75, 0.2459], ["Si", 0.5, 0.0, 0.2459], ["Si", 0.75, 0.25, 0.2459], ["Si", 0.5, 0.5, 0.2459], ["Si", 0.75, 0.75, 0.2459], ["Si", 0.125, 0.375, 0.2049], ["Si", 0.375, 0.125, 0.2049], ["Si", 0.125, 0.875, 0.2049], ["Si", 0.375, 0.625, 0.2049], ["Si", 0.625, 0.375, 0.2049], ["Si", 0.875, 0.125, 0.2049], ["Si", 0.625, 0.875, 0.2049], ["Si", 0.875, 0.625, 0.2049], ["Si", 0.0, 0.25, 0.1639], ["Si", 0.25, 0.0, 0.1639], ["Si", 0.0, 0.75, 0.1639], ["Si", 0.25, 0.5, 0.1639], ["Si", 0.5, 0.25, 0.1639], ["Si", 0.75, 0.0, 0.1639], ["Si", 0.5, 0.75, 0.1639], ["Si", 0.75, 0.5, 0.1639], ["Si", 0.125, 0.125, 0.1229], ["Si", 0.375, 0.375, 0.1229], ["Si", 0.125, 0.625, 0.1229], ["Si", 0.375, 0.875, 0.1229], ["Si", 0.625, 0.125, 0.1229], ["Si", 0.875, 0.375, 0.1229], ["Si", 0.625, 0.625, 0.1229], ["Si", 0.875, 0.875, 0.1229], ["Si", 0.0034, 0.9995, 0.0815], ["Si", 0.2505, 0.2507, 0.0818], ["Si", 0.0013, 0.5002, 0.0807], ["Si", 0.2528, 0.7478, 0.0795], ["Si", 0.5027, 0.998, 0.0816], ["Si", 0.7499, 0.2516, 0.0811], ["Si", 0.4975, 0.5023, 0.0811], ["Si", 0.7528, 0.7477, 0.0838], ["Si", 0.1276, 0.3758, 0.0394], ["Si", 0.3846, 0.1307, 0.0411], ["Si", 0.1302, 0.877, 0.0384], ["Si", 0.3778, 0.6233, 0.0359], ["Si", 0.6246, 0.38, 0.0402], ["Si", 0.8789, 0.1275, 0.0411], ["Si", 0.6327, 0.8708, 0.0427], ["Si", 0.877, 0.6313, 0.0407], ["Si", 0.0157, 0.2358, 0.998], ["Si", 0.243, 0.0292, 0.0006], ["Si", 0.9795, 0.774, 0.9975], ["Si", 0.2702, 0.4696, 0.9941], ["Si", 0.4876, 0.272, 0.9978], ["Si", 0.7739, 0.9801, 0.0031], ["Si", 0.5313, 0.7375, 0.9982], ["Si", 0.7288, 0.528, 0.0013], ["La", 0.3366, 0.4665, 0.8832], ["La", 0.4108, 0.7529, 0.8411], ["O", 0.6765, 0.1076, 0.8898], ["O", 0.2526, 0.2948, 0.4545], ["O", 0.9359, 0.5672, 0.8852], ["N", 0.1479, 0.622, 0.4277], ["N", 0.2137, 0.5159, 0.9495], ["O", 0.8931, 0.3802, 0.5854], ["O", 0.2015, 0.98, 0.8248], ["N", 0.5869, 0.451, 0.7382], ["Y", 0.7933, 0.4477, 0.7313], ["Y", 0.9399, 0.7994, 0.895], ["O", 0.8708, 0.2539, 0.7244], ["O", 0.7595, 0.3634, 0.8836], ["O", 0.082, 0.5235, 0.5298], ["O", 0.2715, 0.9003, 0.5255], ["O", 0.8571, 0.6409, 0.7203], ["O", 0.2672, 0.6823, 0.8868], ["O", 0.7956, 0.3053, 0.4477], ["Y", 0.9897, 0.2598, 0.4566], ["O", 0.057, 0.4452, 0.7857], ["La", 0.2415, 0.5583, 0.757], ["O", 0.1301, 0.1298, 0.991], ["O", 0.8781, 0.8826, 0.9865], ["O", 0.6709, 0.0562, 0.8012], ["O", 0.615, 0.1486, 0.6007], ["Y", 0.6936, 0.2245, 0.8381], ["O", 0.6135, 0.7851, 0.8082], ["O", 0.5958, 0.6081, 0.6267], ["Y", 0.5208, 0.0137, 0.9362], ["Y", 0.0024, 0.5045, 0.9434], ["O", 0.7762, 0.7893, 0.4558], ["O", 0.7539, 0.4257, 0.6648], ["N", 0.507, 0.8586, 0.6899], ["O", 0.0328, 0.4423, 0.6909], ["O", 0.3562, 0.5398, 0.8116], ["La", 0.4595, 0.25, 0.7406], ["N", 0.3762, 0.0655, 0.7664], ["Y", 0.7586, 0.2405, 0.9359], ["Y", 0.9261, 0.2805, 0.6602], ["N", 0.0462, 0.2282, 0.5173], ["O", 0.0275, 0.9944, 0.8972], ["O", 0.7872, 0.4672, 0.9602], ["O", 0.4784, 0.9503, 0.8749], ["Y", 0.2292, 0.3812, 0.6655], ["O", 0.3147, 0.6332, 0.5214], ["O", 0.7147, 0.3121, 0.5238], ["Y", 0.7836, 0.5432, 0.6088], ["N", 0.1206, 0.1193, 0.4238], ["O", 0.2266, 0.2659, 0.6044], ["N", 0.1141, 0.2048, 0.6803], ["Y", 0.9264, 0.4216, 0.8346], ["N", 0.7423, 0.5968, 0.5443], ["O", 0.1426, 0.5383, 0.6177], ["Y", 0.5011, 0.6152, 0.5659], ["O", 0.8951, 0.2208, 0.8213], ["Y", 0.0754, 0.2618, 0.7446], ["La", 0.2312, 0.0933, 0.4985], ["La", 0.7012, 0.7634, 0.6799], ["O", 0.2929, 0.009, 0.9537], ["O", 0.5457, 0.2186, 0.9562], ["La", 0.1691, 0.7003, 0.5696], ["O", 0.6293, 0.6294, 0.9805], ["O", 0.2631, 0.3575, 0.7349], ["O", 0.5134, 0.295, 0.8153], ["Y", 0.8021, 0.0721, 0.7501], ["Y", 0.4316, 0.2427, 0.5948], ["N", 0.4374, 0.4955, 0.4593], ["Y", 0.5326, 0.9213, 0.7557], ["Y", 0.8504, 0.4565, 0.5158], ["O", 0.3483, 0.562, 0.6849], ["O", 0.0281, 0.0597, 0.7628], ["Y", 0.5679, 0.0431, 0.6584], ["O", 0.9912, 0.4623, 0.4551], ["N", 0.0301, 0.7134, 0.9542], ["Y", 0.2184, 0.9363, 0.7602], ["La", 0.5238, 0.3145, 0.4967], ["O", 0.6084, 0.6435, 0.4244], ["Y", 0.1639, 0.0836, 0.6315], ["La", 0.8166, 0.7318, 0.7848], ["Y", 0.7398, 0.7896, 0.5209], ["O", 0.4036, 0.1446, 0.5342], ["O", 0.3576, 0.7946, 0.7757], ["La", 0.7953, 0.1626, 0.5637], ["O", 0.9517, 0.1202, 0.6163], ["N", 0.6013, 0.1479, 0.4354], ["La", 0.4142, 0.7711, 0.4776], ["O", 0.4347, 0.3055, 0.6614], ["O", 0.1809, 0.7698, 0.7103], ["Y", 0.1324, 0.1389, 0.9217], ["N", 0.5258, 0.5551, 0.8735], ["O", 0.7487, 0.8793, 0.7395], ["N", 0.8865, 0.8739, 0.8319], ["O", 0.6169, 0.1076, 0.7183], ["Y", 0.6876, 0.9202, 0.8537], ["O", 0.364, 0.7498, 0.5992], ["O", 0.8751, 0.7104, 0.6309], ["Y", 0.4187, 0.9317, 0.5673], ["Y", 0.3458, 0.7577, 0.6677], ["Y", 0.7028, 0.572, 0.9031], ["La", 0.3666, 0.1084, 0.8365], ["Y", 0.9054, 0.9134, 0.6126], ["O", 0.7736, 0.5029, 0.8018], ["Y", 0.0062, 0.0371, 0.8303], ["O", 0.1045, 0.8758, 0.6188], ["O", 0.3756, 0.0428, 0.6227], ["O", 0.7401, 0.9427, 0.6484], ["Y", 0.5365, 0.4721, 0.6737], ["Y", 0.2252, 0.5005, 0.4803], ["O", 0.4666, 0.4109, 0.5578], ["La", 0.0333, 0.6484, 0.6753], ["O", 0.477, 0.8184, 0.9611], ["O", 0.3794, 0.3677, 0.9836], ["N", 0.9761, 0.2727, 0.9497], ["O", 0.7084, 0.0393, 0.9643], ["La", 0.2515, 0.738, 0.9492], ["O", 0.2463, 0.2391, 0.8795], ["O", 0.8318, 0.9388, 0.5534], ["N", 0.5394, 0.801, 0.5306], ["Y", 0.5585, 0.4906, 0.8059], ["O", 0.7453, 0.7711, 0.8982], ["O", 0.4159, 0.9759, 0.45], ["Y", 0.0877, 0.367, 0.5697]]}, "structure_after_r2scan": {"lattice_angstrom": [[10.88, 0.0, 0.0], [0.0, 10.88, 0.0], [0.0, 0.0, 33.183]], "sites_fractional": [["Si", 0.0349, 0.0261, 0.3942], ["Si", 0.2332, 0.2282, 0.4105], ["Si", 0.0224, 0.527, 0.4148], ["Si", 0.2283, 0.7072, 0.3978], ["Si", 0.5038, 0.0309, 0.4152], ["Si", 0.7132, 0.2288, 0.4147], ["Si", 0.5197, 0.5167, 0.4158], ["Si", 0.7268, 0.7348, 0.4128], ["Si", 0.1219, 0.377, 0.3715], ["Si", 0.3767, 0.1296, 0.3686], ["Si", 0.1282, 0.863, 0.3637], ["Si", 0.3938, 0.6171, 0.3671], ["Si", 0.6254, 0.3759, 0.3716], ["Si", 0.8627, 0.1252, 0.37], ["Si", 0.6181, 0.8818, 0.3741], ["Si", 0.873, 0.6257, 0.3732], ["Si", 0.9985, 0.2509, 0.3291], ["Si", 0.2547, 0.0031, 0.3272], ["Si", 0.9907, 0.7426, 0.3269], ["Si", 0.2489, 0.4988, 0.3289], ["Si", 0.501, 0.2551, 0.3283], ["Si", 0.7445, 0.9947, 0.3289], ["Si", 0.5046, 0.7572, 0.3281], ["Si", 0.7519, 0.4985, 0.3296], ["Si", 0.125, 0.125, 0.2869], ["Si", 0.375, 0.375, 0.2869], ["Si", 0.125, 0.625, 0.2869], ["Si", 0.375, 0.875, 0.2869], ["Si", 0.625, 0.125, 0.2869], ["Si", 0.875, 0.375, 0.2869], ["Si", 0.625, 0.625, 0.2869], ["Si", 0.875, 0.875, 0.2869], ["Si", 0.0, 0.0, 0.2459], ["Si", 0.25, 0.25, 0.2459], ["Si", 0.0, 0.5, 0.2459], ["Si", 0.25, 0.75, 0.2459], ["Si", 0.5, 0.0, 0.2459], ["Si", 0.75, 0.25, 0.2459], ["Si", 0.5, 0.5, 0.2459], ["Si", 0.75, 0.75, 0.2459], ["Si", 0.125, 0.375, 0.2049], ["Si", 0.375, 0.125, 0.2049], ["Si", 0.125, 0.875, 0.2049], ["Si", 0.375, 0.625, 0.2049], ["Si", 0.625, 0.375, 0.2049], ["Si", 0.875, 0.125, 0.2049], ["Si", 0.625, 0.875, 0.2049], ["Si", 0.875, 0.625, 0.2049], ["Si", 0.0, 0.25, 0.1639], ["Si", 0.25, 0.0, 0.1639], ["Si", 0.0, 0.75, 0.1639], ["Si", 0.25, 0.5, 0.1639], ["Si", 0.5, 0.25, 0.1639], ["Si", 0.75, 0.0, 0.1639], ["Si", 0.5, 0.75, 0.1639], ["Si", 0.75, 0.5, 0.1639], ["Si", 0.125, 0.125, 0.1229], ["Si", 0.375, 0.375, 0.1229], ["Si", 0.125, 0.625, 0.1229], ["Si", 0.375, 0.875, 0.1229], ["Si", 0.625, 0.125, 0.1229], ["Si", 0.875, 0.375, 0.1229], ["Si", 0.625, 0.625, 0.1229], ["Si", 0.875, 0.875, 0.1229], ["Si", 0.0042, 0.9979, 0.0815], ["Si", 0.2505, 0.2491, 0.0819], ["Si", 0.0015, 0.499, 0.0808], ["Si", 0.2527, 0.7469, 0.0797], ["Si", 0.5029, 0.9971, 0.0821], ["Si", 0.7507, 0.2501, 0.0813], ["Si", 0.4984, 0.5004, 0.0812], ["Si", 0.7533, 0.7463, 0.0839], ["Si", 0.1253, 0.3721, 0.0395], ["Si", 0.3831, 0.1267, 0.0416], ["Si", 0.1281, 0.8725, 0.0381], ["Si", 0.375, 0.6191, 0.0367], ["Si", 0.6249, 0.3761, 0.0404], ["Si", 0.8768, 0.1235, 0.0414], ["Si", 0.6304, 0.8685, 0.0436], ["Si", 0.8758, 0.6277, 0.0409], ["Si", 0.0141, 0.2298, 0.9981], ["Si", 0.2413, 0.0251, 0.0008], ["Si", 0.9772, 0.7677, 0.9972], ["Si", 0.269, 0.4646, 0.9946], ["Si", 0.4867, 0.2669, 0.9987], ["Si", 0.772, 0.9742, 0.0035], ["Si", 0.5277, 0.7342, 0.9999], ["Si", 0.7272, 0.5247, 0.0011], ["La", 0.3302, 0.4543, 0.881], ["La", 0.4037, 0.7399, 0.8389], ["O", 0.671, 0.0951, 0.8893], ["O", 0.267, 0.2787, 0.456], ["O", 0.937, 0.5535, 0.8834], ["N", 0.1519, 0.611, 0.4275], ["N", 0.2122, 0.5074, 0.9499], ["O", 0.887, 0.363, 0.5792], ["O", 0.1991, 0.9583, 0.8236], ["N", 0.5851, 0.4364, 0.7362], ["Y", 0.7922, 0.4289, 0.7292], ["Y", 0.9399, 0.7805, 0.8921], ["O", 0.8672, 0.2329, 0.7231], ["O", 0.7564, 0.3498, 0.8833], ["O", 0.1148, 0.5073, 0.529], ["O", 0.2737, 0.8834, 0.5261], ["O", 0.8521, 0.6222, 0.7188], ["O", 0.2568, 0.67, 0.8846], ["O", 0.7898, 0.2992, 0.4497], ["Y", 0.9883, 0.2554, 0.4541], ["O", 0.0529, 0.4262, 0.7835], ["La", 0.2389, 0.5417, 0.7536], ["O", 0.1292, 0.126, 0.9912], ["O", 0.8764, 0.8772, 0.9875], ["O", 0.6723, 0.0426, 0.8004], ["O", 0.5948, 0.0985, 0.5938], ["Y", 0.6928, 0.211, 0.8371], ["O", 0.6083, 0.7714, 0.8079], ["O", 0.5955, 0.5843, 0.624], ["Y", 0.5186, 0.0043, 0.9351], ["Y", 0.0008, 0.494, 0.9423], ["O", 0.7824, 0.7852, 0.4543], ["O", 0.758, 0.405, 0.6623], ["N", 0.5019, 0.838, 0.6879], ["O", 0.031, 0.4203, 0.6907], ["O", 0.352, 0.526, 0.8095], ["La", 0.4573, 0.231, 0.7385], ["N", 0.3709, 0.05, 0.7656], ["Y", 0.7551, 0.2295, 0.9354], ["Y", 0.9236, 0.2586, 0.6595], ["N", 0.039, 0.2138, 0.5137], ["O", 0.0261, 0.9795, 0.8963], ["O", 0.7834, 0.4649, 0.9596], ["O", 0.4757, 0.9347, 0.8746], ["Y", 0.2246, 0.3628, 0.6629], ["O", 0.3328, 0.6248, 0.5183], ["O", 0.6963, 0.278, 0.5245], ["Y", 0.7818, 0.5222, 0.6063], ["N", 0.1245, 0.1138, 0.4228], ["O", 0.2211, 0.2469, 0.6021], ["N", 0.1115, 0.1845, 0.6785], ["Y", 0.9272, 0.4058, 0.8332], ["N", 0.7289, 0.5742, 0.5416], ["O", 0.1358, 0.5163, 0.617], ["Y", 0.5069, 0.5954, 0.5617], ["O", 0.8954, 0.2055, 0.8233], ["Y", 0.0749, 0.2453, 0.7425], ["La", 0.2215, 0.0717, 0.4984], ["La", 0.6977, 0.7421, 0.6783], ["O", 0.2904, 0.0033, 0.9542], ["O", 0.5439, 0.2117, 0.9572], ["La", 0.1839, 0.6853, 0.5675], ["O", 0.6263, 0.627, 0.9831], ["O", 0.262, 0.3395, 0.7325], ["O", 0.5118, 0.2787, 0.8134], ["Y", 0.7973, 0.0509, 0.7478], ["Y", 0.4245, 0.225, 0.5929], ["N", 0.4507, 0.4773, 0.4582], ["Y", 0.527, 0.9018, 0.7535], ["Y", 0.8248, 0.422, 0.5132], ["O", 0.3428, 0.5471, 0.6823], ["O", 0.0266, 0.0437, 0.7621], ["Y", 0.5611, 0.0177, 0.6569], ["O", 0.9796, 0.46, 0.4564], ["N", 0.0246, 0.7039, 0.954], ["Y", 0.2132, 0.92, 0.759], ["La", 0.5098, 0.2844, 0.4939], ["O", 0.6159, 0.6353, 0.4248], ["Y", 0.1603, 0.0646, 0.6295], ["La", 0.8096, 0.7132, 0.7835], ["Y", 0.7454, 0.7694, 0.519], ["O", 0.3917, 0.1253, 0.5333], ["O", 0.3562, 0.7805, 0.7735], ["La", 0.7888, 0.1309, 0.5628], ["O", 0.9462, 0.0988, 0.6147], ["N", 0.6023, 0.138, 0.4332], ["La", 0.4247, 0.7672, 0.4764], ["O", 0.4337, 0.2899, 0.6584], ["O", 0.1747, 0.7458, 0.7107], ["Y", 0.1266, 0.1265, 0.9209], ["N", 0.52, 0.5379, 0.8727], ["O", 0.7404, 0.859, 0.7384], ["N", 0.8842, 0.8581, 0.83], ["O", 0.6111, 0.0855, 0.7165], ["Y", 0.6848, 0.9055, 0.8526], ["O", 0.3711, 0.7334, 0.5976], ["O", 0.8688, 0.6907, 0.6291], ["Y", 0.4281, 0.9245, 0.5665], ["Y", 0.3373, 0.7446, 0.6653], ["Y", 0.7013, 0.5553, 0.8997], ["La", 0.3617, 0.0925, 0.8349], ["Y", 0.9062, 0.8899, 0.6128], ["O", 0.7693, 0.4818, 0.8015], ["Y", 0.0046, 0.0214, 0.829], ["O", 0.1053, 0.8503, 0.6203], ["O", 0.3656, 0.0215, 0.6228], ["O", 0.7407, 0.9249, 0.6487], ["Y", 0.53, 0.4581, 0.672], ["Y", 0.2462, 0.4874, 0.4799], ["O", 0.4533, 0.3915, 0.5547], ["La", 0.0306, 0.6268, 0.6726], ["O", 0.4739, 0.8133, 0.9623], ["O", 0.3788, 0.3633, 0.9853], ["N", 0.9715, 0.2645, 0.9502], ["O", 0.7054, 0.0318, 0.9646], ["La", 0.2475, 0.7292, 0.9465], ["O", 0.2364, 0.223, 0.8773], ["O", 0.8375, 0.914, 0.553], ["N", 0.5474, 0.7934, 0.5283], ["Y", 0.5531, 0.4745, 0.8034], ["O", 0.7454, 0.7547, 0.8962], ["O", 0.4101, 0.9745, 0.4489], ["Y", 0.0856, 0.3523, 0.5666]]}, "definitions": "The barrier for holes is the channel's valence edge less the insulator's, and that for electrons is the insulator's conduction edge less the channel's. By our own rule, the glass's valence edge passes over one filled level for every 20 anions, which in oxides usually puts it 0.2 to 0.7 eV under the highest, and with nitrogen can put it further. Its conduction edge passes over up to as many empty levels that are spread over fewer than ten atoms.", "run_times": ["r²SCAN and HSE06 on the channel's crystal in our DFT code (8 atoms): 26 s on 16 vCPUs (Intel Xeon).", "melt, quench and vibrations of the glass with PET-MAD, 6 runs (97 atoms): 1,737 to 1,925 s each on 4 vCPUs (AMD EPYC).", "r²SCAN relaxation of the glass in our DFT code, 6 runs (97 atoms): 160 to 676 s each on 16 vCPUs (AMD EPYC, Intel Xeon).", "levels of the glass in our DFT code, once with HSE06 and twice with dielectric-dependent PBE0, 6 runs (97 atoms): 251 to 641 s each on 16 vCPUs (AMD EPYC, Intel Xeon).", "melt and quench of the insulator on the channel with PET-MAD, 10 runs (211 atoms): 468 to 2,856 s each on 16 vCPUs (AMD EPYC, Intel Xeon).", "r²SCAN relaxation of the stack in our DFT code, 10 runs (211 atoms): 147 to 330 s each on 16 vCPUs (AMD EPYC, Intel Xeon)."]}